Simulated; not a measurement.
{"formula": "La2RuOsP2O2", "space_group": "P-4m2", "property": "Mössbauer parameters", "of": {"nucleus": "99Ru"}, "method": {"name": "r²SCAN", "program": "dft", "known_error": "In our tests its isomer shifts missed 11 measured ones by 0.06 mm/s on average, of a range of 1.9."}, "notes": ["The parameters are for atoms at rest. Velocities are for the γ ray of 89.4 keV. The coupling is eQVzz, for the excited level's tabulated quadrupole moment Q of +231 mb (Stone, IAEA, INDC(NDS)-0833, 2021).", "The isomer shift is against Ru metal, from the density at the nucleus by a straight line that is fitted to the measured shifts of 11 sites. Four of those are complex ions, which we calculated in salts of our own choice. We haven't compared this nucleus's calculated couplings with measured ones.", "Spin–orbit coupling is left out, which can move the gradients at and beside Os. In our tests it moved some heavy elements' by next to nothing, and Bi's in Bi₂Se₃ by over half."], "structure": {"cell": {"a": 4.05, "c": 8.517}, "sites": [["La", "2g", 0, 0.5, 0.3555], ["Ru", "1a", 0, 0, 0], ["Os", "1b", 0.5, 0.5, 0], ["P", "2g", 0, 0.5, 0.864], ["O", "1c", 0.5, 0.5, 0.5], ["O", "1d", 0, 0, 0.5]], "relaxed_in": "r²SCAN", "starting_structure": "a calculated one from the Open Quantum Materials Database"}, "values": {"sites": {"Ru": {"isomer_shift_mm_per_s": -0.42, "quadrupole_coupling_mm_per_s": 0.4, "Vzz_1e21_V_per_m2": 5.14, "asymmetry": 0, "Vzz_axis": "along c"}}}, "ground_state": {"method": "r²SCAN", "program": "dft", "energy_above_hull_meV_per_atom": 0, "magnetic_order": "none"}, "notes_on_the_results": {"notes": ["By Löwdin's projections, Ru's d orbitals hold 7.53 electrons, and dxy + dx²−y² − (dxz + dyz)/2 − dz² is −0.32, with z along the axis of Vzz. These counts move charge from anions to cations, so they compare only between sites with like neighbours, and to about 0.03 electron. A positive imbalance makes Vzz more positive, but uneven p orbitals, which aren't counted, often outweigh it."]}, "run_times": {"this_property": ["r²SCAN single point with electric field gradients (8 atoms, 2,744 k-points): 22 s on 16 vCPUs (AMD EPYC).", "r²SCAN single point with electric field gradients (8 atoms, 1,280 k-points): 51 s on 4 vCPUs (Intel Xeon).", "r²SCAN single point (8 atoms, 576 k-points): 44 s on 4 vCPUs (Intel Xeon).", "Together these used 12 vCPU-minutes."]}}